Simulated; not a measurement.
{"formula": "RhIr", "space_group": "I4_1/amd", "property": "Bader charges", "method": {"name": "r²SCAN, with Bader's analysis of the density", "program": "our DFT code", "known_error": "In our tests on over 100 crystals, our DFT code's and VASP's mean charges of an element differed by 0.01 e in the median, and by about 0.3 e at most, in perchlorates, where our DFT code's match a calculation with all the electrons."}, "notes": ["A Bader charge is not an oxidation state: in a salt it's usually smaller, and in an alloy it also counts how the atoms share the space.", "Our own script averages the atoms' charges, and gives any maximum of the density on a bond between two like atoms of a non-metal or metalloid to those atoms.", "Electrons between the atoms, as in an electride, count as an atom's unless the density has a maximum there.", "The values leave out spin–orbit coupling."], "values": {"mean_charges_e": {"Rh": 0.09, "Ir": -0.09}, "mean_basin_volumes_Å3": {"Rh": 13.0, "Ir": 14.9}}, "structure": {"origin_choice": 2, "cell": {"a": 3.819, "c": 7.642}, "sites": [["Rh", "4a", 0, 0.75, 0.125], ["Ir", "4b", 0, 0.25, 0.375]], "relaxed_in": "r²SCAN", "starting_structure": "a calculated one from the Alexandria database"}, "ground_state": {"method": "r²SCAN", "program": "our DFT code", "energy_above_hull_meV_per_atom": 0, "magnetic_order": "none"}, "run_times": {"this_property": ["Our DFT code, r²SCAN single point with Bader charges (4 atoms, 3,888 k-points): 18 s on 4 vCPUs (Intel Xeon)."]}}